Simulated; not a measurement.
{"material": "amorphous Ge₃₈As₂₁Se₄₁", "family": "selector and phase-change alloys", "design": {"base": "Se", "second": "As", "second_percent": 21, "third": "Ge", "third_percent": 38, "fourth": null, "fourth_percent": 0}, "nominal_atomic_percent": {"As": 21.0, "Ge": 38.0, "Se": 41.0}, "method": "One cell of this glass, which learned potentials quenched from the melt and DFT then relaxed. One cell's values scatter about the glass's. The melts were cooled under a load, which was chosen to bring six trial glasses near their measured densities. So fast a quench leaves more disorder than a real glass has, and the composition may really crystallise or unmix. VASP then calculated the cells in r²SCAN+rVV10 at one k-point, without spin. A learned potential proposes how the ions follow a strain or a field, and directions in which it slides are pinned. That can leave one cell's modulus a fifth too high. The moduli are Voigt's averages, an upper bound. Neighbours are counted within 0.4 Å of the sum of their covalent radii but not across four-membered rings, and their means are over the atoms. The mean bond length averages each kind of bond's median. The formation energy is from the elements' crystals and molecules, with no correction. The electrons' responses are plain r²SCAN's. The spectrum is of independent electrons on a finer mesh, with the empty bands raised by HSE06's shift. Tauc's line is fitted where α is 100,000 to 400,000 per cm. The index is at 1550 nm, from that spectrum alone. The index leaves out the defects' absorption, below the Tauc gap or under 0.25 eV in r²SCAN. A nearly gapless cell's index can be a fifth from the others'.", "check_against_measurements": {"summary": "Against measurements on chalcogenide films and glasses, this method's mean error, and its root-mean-square error in a change, were: density 3% low and 4% (32 cases, and 1 with no value); Young's modulus 14% low and 20% (32 cases); index 7% high and 11% (18 cases); dielectric constant κ 4% high and 24% (8 cases, and 2 with no value); Tauc gap 22% low and 29% (27 cases). Over amorphous materials of all sorts, they were 1% high and 2% for 50 bond lengths, and 1% high and 13% for 53 coordination numbers. Between like materials the Tauc gap did no better than predicting no change. There were too few cases to judge dielectric constant κ. No formation energy or thermal conductivity was compared.", "properties": {"density": {"bar": "met", "least_change_taken_as_resolved": "10%"}, "Young's modulus": {"bar": "missed, with an error in a change of 20%, against a bar of 13% and 44% for predicting no change", "least_change_taken_as_resolved": "22%"}, "refractive index": {"bar": "missed, with an error in a change of 11%, against a bar of 3.5% and 22% for predicting no change", "least_change_taken_as_resolved": "13%"}, "mean bond length": {"bar": "missed, with an error in a change of 2.7% among films, against a bar of 2% and 22% for predicting no change", "least_change_taken_as_resolved": "4%"}, "mean coordination number": {"bar": "missed, with an error in a change of 13% (15% among films), against a bar of 10% and 69% for predicting no change", "least_change_taken_as_resolved": "17%"}}, "failed": {"Tauc gap, between like materials": "an error in a change of 29%, against a bar of 9% and 24% for predicting no change"}}, "atoms_in_the_cell": {"As": 22, "Ge": 39, "Se": 42}, "density_g_per_cm3": 4.754, "youngs_modulus_gpa": 33.144, "mean_coordination": 2.951, "mean_bond_length_angstrom": 2.448, "formation_energy_ev_per_atom": -0.081, "static_dielectric_constant": 15.123, "refractive_index": 3.477, "tauc_gap_ev": 0.931, "bulk_modulus_gpa": 23.935, "shear_modulus_gpa": 13.057, "electronic_dielectric_constant": 10.676, "hse06_gap_between_levels_at_gamma_ev": 0.777, "failures": [], "structure_from_the_learned_potential": {"cubic_cell_side_angstrom": 13.977, "positions_angstrom": {"As": [[4.421, 6.196, 9.362], [11.245, 4.651, 8.682], [8.553, 2.277, 9.586], [7.148, 3.549, 0.796], [6.321, 3.315, 9.954], [12.891, 2.126, 5.927], [12.128, 2.17, 2.781], [12.47, 10.415, 8.42], [1.057, 0.781, 0.397], [3.554, 10.356, 9.178], [9.344, 3.598, 7.502], [3.207, 4.722, 10.854], [8.308, 13.845, 9.146], [8.019, 9.962, 2.471], [2.996, 6.781, 7.403], [1.405, 11.626, 9.626], [8.844, 3.714, 2.579], [4.744, 12.206, 10.299], [9.449, 1.899, 11.856], [3.276, 8.049, 12.831], [2.65, 13.508, 10.67], [12.834, 4.396, 2.001]], "Ge": [[12.409, 6.303, 7.235], [1.578, 12.948, 7.461], [11.589, 12.131, 6.931], [12.915, 2.923, 8.246], [0.828, 9.42, 3.413], [11.188, 8.484, 7.693], [5.044, 13.147, 7.99], [5.431, 11.285, 12.892], [10.445, 12.12, 4.662], [4.617, 5.879, 13.219], [10.745, 10.472, 10.449], [13.743, 4.061, 13.725], [8.81, 10.912, 6.21], [1.803, 6.567, 11.592], [5.426, 6.363, 2.59], [4.274, 8.21, 3.807], [7.353, 0.788, 12.585], [12.389, 7.487, 3.622], [10.5, 5.24, 1.568], [4.286, 8.388, 10.622], [7.016, 4.888, 3.776], [12.768, 0.833, 13.372], [0.452, 1.214, 2.836], [0.759, 6.071, 8.201], [4.559, 11.482, 6.148], [13.092, 11.161, 13.386], [2.43, 12.971, 13.106], [9.663, 11.925, 13.922], [11.154, 8.666, 0.172], [8.576, 4.006, 12.796], [6.992, 10.701, 4.548], [10.596, 13.973, 8.139], [13.457, 13.691, 6.307], [7.634, 8.423, 8.802], [10.511, 1.659, 6.391], [6.137, 9.729, 0.92], [5.646, 4.077, 6.592], [3.94, 2.815, 2.233], [2.013, 11.737, 3.312]], "Se": [[0.775, 7.817, 9.827], [12.617, 9.416, 11.894], [3.504, 5.017, 5.885], [7.849, 10.898, 8.402], [12.681, 12.978, 11.916], [7.243, 1.158, 0.941], [12.609, 5.513, 4.981], [10.193, 7.353, 2.678], [10.014, 8.072, 9.796], [6.992, 0.325, 7.186], [12.86, 9.419, 4.873], [7.282, 5.158, 11.156], [7.312, 5.875, 5.854], [9.507, 0.481, 4.616], [11.852, 10.876, 1.372], [12.637, 2.788, 12.088], [0.984, 3.845, 9.137], [1.393, 11.06, 0.099], [7.579, 12.432, 12.242], [3.266, 0.662, 7.398], [1.939, 2.912, 13.829], [12.296, 0.975, 9.542], [13.774, 13.088, 3.888], [10.171, 5.702, 13.23], [9.575, 8.632, 5.944], [6.56, 8.926, 11.044], [13.921, 7.804, 1.819], [6.542, 7.272, 0.662], [13.724, 6.161, 12.735], [4.443, 13.177, 0.286], [2.096, 2.435, 3.938], [5.742, 2.897, 4.211], [5.462, 12.51, 4.207], [5.44, 9.163, 5.792], [8.291, 12.272, 2.033], [5.416, 1.75, 11.549], [9.005, 9.623, 13.33], [2.123, 7.719, 4.565], [11.119, 0.785, 1.076], [3.482, 5.331, 1.673], [3.95, 9.74, 2.076], [2.196, 11.122, 5.91]]}}, "structure_relaxed_by_dft": {"cubic_cell_side_angstrom": 13.965, "positions_angstrom": {"As": [[4.424, 6.144, 9.399], [11.206, 4.646, 8.687], [8.571, 2.241, 9.606], [7.113, 3.578, 0.752], [6.309, 3.229, 9.9], [12.889, 2.181, 5.922], [12.125, 2.179, 2.783], [12.474, 10.446, 8.399], [1.063, 0.795, 0.424], [3.56, 10.326, 9.171], [9.295, 3.63, 7.491], [3.203, 4.737, 10.989], [8.367, 13.797, 9.157], [8.023, 9.992, 2.517], [3.005, 6.752, 7.453], [1.424, 11.636, 9.602], [8.823, 3.738, 2.516], [4.737, 12.167, 10.345], [9.422, 1.862, 11.885], [3.31, 8.021, 12.82], [2.645, 13.533, 10.675], [12.795, 4.41, 1.972]], "Ge": [[12.396, 6.296, 7.204], [1.579, 12.972, 7.424], [11.572, 12.128, 6.846], [12.879, 2.915, 8.248], [0.832, 9.397, 3.418], [11.193, 8.498, 7.689], [5.084, 13.119, 8.017], [5.383, 11.271, 12.928], [10.358, 12.152, 4.621], [4.649, 5.797, 13.106], [10.736, 10.529, 10.402], [13.732, 4.098, 13.701], [8.75, 10.933, 6.203], [1.765, 6.597, 11.582], [5.42, 6.378, 2.576], [4.218, 8.146, 3.849], [7.313, 0.761, 12.594], [12.341, 7.514, 3.597], [10.476, 5.266, 1.517], [4.297, 8.353, 10.617], [7.034, 4.915, 3.752], [12.772, 0.846, 13.385], [0.465, 1.245, 2.838], [0.762, 5.998, 8.183], [4.502, 11.346, 6.305], [13.094, 11.144, 13.371], [2.434, 12.968, 13.098], [9.665, 12.015, 0.001], [11.112, 8.65, 0.144], [8.566, 4.001, 12.747], [6.929, 10.667, 4.576], [10.591, 0.012, 8.07], [13.448, 13.713, 6.26], [7.606, 8.392, 8.804], [10.489, 1.716, 6.327], [6.139, 9.739, 0.986], [5.707, 3.966, 6.566], [3.903, 2.806, 2.214], [2.123, 11.68, 3.339]], "Se": [[0.712, 7.796, 9.766], [12.582, 9.421, 11.854], [3.639, 5.071, 5.847], [7.736, 10.856, 8.392], [12.712, 12.984, 11.913], [7.23, 1.176, 0.958], [12.584, 5.525, 4.929], [10.144, 7.384, 2.636], [10.006, 8.114, 9.812], [7.072, 0.207, 7.137], [12.834, 9.428, 4.874], [7.28, 5.11, 11.056], [7.5, 5.743, 5.893], [9.488, 0.567, 4.522], [11.833, 10.851, 1.368], [12.642, 2.784, 12.073], [0.96, 3.767, 9.11], [1.418, 11.004, 0.041], [7.545, 12.393, 12.252], [3.33, 0.64, 7.315], [1.926, 2.959, 13.85], [12.368, 0.9, 9.481], [13.802, 13.101, 3.868], [10.165, 5.716, 13.159], [9.591, 8.654, 5.925], [6.56, 8.954, 11.027], [13.892, 7.804, 1.807], [6.662, 7.323, 0.778], [13.663, 6.193, 12.7], [4.435, 13.209, 0.308], [2.072, 2.505, 3.95], [5.752, 2.901, 4.159], [5.358, 12.452, 4.326], [5.438, 9.068, 5.831], [8.311, 12.322, 2.116], [5.381, 1.775, 11.569], [9.011, 9.708, 13.35], [2.062, 7.685, 4.605], [11.115, 0.739, 1.088], [3.479, 5.309, 1.629], [3.918, 9.712, 2.125], [2.117, 11.064, 5.938]]}}, "run_times": ["melt and quench on a learned NEP in LAMMPS, and an anneal on PET-MAD-S 1.6, 6 runs (97 to 103 atoms): 1,003 to 1,729 s each on 4 vCPUs (AMD EPYC, Intel Xeon).", "r²SCAN+rVV10 relaxation in VASP, 6 runs (97 to 103 atoms): 553 to 1,016 s each on 16 vCPUs (AMD EPYC, Intel Xeon).", "r²SCAN response to a field in VASP, 3 runs (97 to 103 atoms): 1,576 to 3,043 s each on 16 vCPUs (AMD EPYC).", "r²SCAN+rVV10 force constants in VASP, 3 runs (97 to 103 atoms): 443 to 553 s each on 16 vCPUs (AMD EPYC, Intel Xeon).", "r²SCAN+rVV10 elastic constants in VASP, 6 runs (97 to 103 atoms): 730 to 1,078 s each on 16 vCPUs (AMD EPYC, Intel Xeon).", "HSE06 levels in VASP, 4 runs (97 to 103 atoms): 123 to 230 s each on 16 vCPUs (AMD EPYC, Intel Xeon).", "r²SCAN optical spectrum in VASP, 4 runs (97 to 103 atoms): 349 to 695 s each on 16 vCPUs (AMD EPYC, Intel Xeon).", "r²SCAN response to a field in VASP, with no result: 6,216 s on 16 vCPUs (AMD EPYC)."]}